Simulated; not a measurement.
{"step": "Al(N(CH3)2)3* → Al(N(CH3)2)2* + N(CH3)2*", "covered_by": "Al*, 20 in the cell, or 12.2 a nm²", "face": "NiAl(110)", "about": "Part of a network of reactions for the thermal atomic layer deposition of NiAl on itself. The slab was cut from the crystal at rev-vdW-DF2's lattice (a = 2.881 Å), and is 6.2 Å thick, with its lowest 50% of atoms held and Al and Ni outermost. In rev-vdW-DF2 it had the lowest surface energy of 8 endings of 5 low-index faces that aren't polar, each in its smallest cell, at chemical potentials midway between those of the film's equilibria with its two neighbouring solids. In rev-vdW-DF2's tests of this slab with Cl, CO and an adatom, a finer k-mesh than the energies' moved an energy of adsorption by up to 0.02 eV (1.2%), a wider cell (where the site was the same) by 0.01 eV (1.1%), and more held layers by 0.04 eV (2.9%), where the percentages are of those energies' mean size.", "method": "Plane-wave PAW DFT in our DFT code. rev-vdW-DF2 made the structures and vibrations, from starts that learned potentials proposed, and r²SCAN+rVV10, optB88-vdW and RPBE are single points on those structures. optB88-vdW is close kin to rev-vdW-DF2, so their agreement shows little. RPBE has no dispersion, so it binds large fragments too weakly, to the slab and to each other. A star marks what is adsorbed. Energies are electronic, with no zero-point energy unless they say so. PET-MAD ran with D3 dispersion. The slab is Al56Ni56, with its lowest 56 atoms held, in a cell of 1.64 nm² by 27.5 Å, with a dipole correction. Its k-mesh is 2×2 shifted for structures and 3×3 for energies, which are extrapolated from a Gaussian smearing of 0.2 eV. Each energy had a search for lower electronic states. rev-vdW-DF2's also tested for a magnet, and the other methods have spin only where it found one. In a bond or a structure the slab's atoms are marked (s) and the layer's (l), and z is from the slab's highest atom under the layer alone. Atoms count as bonded within 1.22 times the sum of their covalent radii plus 0.1 Å, and hollows of different stacking aren't told apart. Wavenumbers are with the slab held still, so by the reduced mass the stretch of a bond to one of its atoms is too low, by up to about half where that atom is much the lighter. The layer is held still too, so the stretch of a heavy atom's bond to one of its light atoms can be several times too low. The layer serves as the surface. Its atoms stay near their places in the lowest arrangement found in which all touch the slab, and none of the slab's moves by over about 1.8 Å. Each energy is taken against that layer alone. Whatever the equation names is added to the whole layer. Whether such a layer would form, or last at a process's temperature, isn't tested here. Each reactant and product is at its lowest found, in a cell of its own with the whole layer.", "the_layer_alone_in_rev-vdW-DF2": {"copies_by_their_bonds": {"Al to 1 Al and 2 Ni": 10, "Al to 2 Al and 1 Ni": 6, "Al to 2 Al and 2 Ni": 4}, "contacts_of_bonding_length_between_copies": {"Al–Al": 47}}, "search": "The learned potential PET-MAD began 18 scans and 40 guesses with the bonds half made, and refined the lowest. DFT tried 2 of its lowest paths, and a lower one may exist. Moves between sites are taken to be faster than the step.", "known_errors": ["Against 15 barriers of small molecules on Ru, Rh, Ir and NiAl, derived from measurements (three are those of functionals that match molecular beams, one of them RPBE), the mean absolute error was 0.41 eV (46% of the mean size) in rev-vdW-DF2, 0.50 (55%) in r²SCAN+rVV10, 0.35 (39%) in optB88-vdW and 0.16 (18%) in RPBE. On average rev-vdW-DF2 put the 7 from the gas 0.56 eV (77%) too low, the 5 splittings on the surface 0.29 eV (31%) too low and the 3 recombinations 0.28 eV (22%) too high. In rev-vdW-DF2, 29 differences between them of over 0.2 eV (0.87 on average) were 58% off, and 86% had the right sign. So rev-vdW-DF2 missed our pass mark (0.2 eV and 25%, with differences under 50% off and 85% right in sign). RPBE met it. Trends between faces are barely tested. No measured case had a halogen, a precursor or a large ligand, or was on Mo or a silicide.", "In all 26 whole reactions that were checked against tabulated enthalpies (of metal halides, carbonyls and RuO₄), all four methods put the way from the gaseous precursor to the film too far uphill, by a mean 1.6 to 1.9 eV a molecule (47% to 57% of the mean size). Their spread doesn't show this error, and how it's shared among the steps is unknown.", "That check is of clean faces. Among spectators only two values were checked, water's binding among O on Ru and CO's barrier to burning among O on Rh (with 0.44 of a layer, against the measured 0.5), and the mean absolute error was 0.18 eV (20% of the mean size) in rev-vdW-DF2, 0.33 (37%) in r²SCAN+rVV10, 0.18 (21%) in optB88-vdW and 0.27 (30%) in RPBE. These are too few for a pass.", "A lower arrangement may exist. A fragment that is no step's reactant has seldom had such a start.", "Of 161 random states and tops on covered faces, a search twice as long from another seed found one lower by over 0.1 eV for 29 (18%), by 1.12 eV at most, and only a higher one for 25. It found one for 1 of the 2 that had none.", "In 14 random cases with no spin in the narrower cells, VASP's r²SCAN+rVV10 gave the saddles' heights over their two ends within 0.008 eV of this program's on average (1.0% of their mean size), and 0.04 eV at worst."], "outcome": "The top is a saddle that was converged on DFT's forces, with a negative curvature along its mode. DFT relaxations from its two sides gave the structures before and after it. Those could stop at 0.05 eV/Å, so either may be a shelf and no true minimum.", "top_above_the_reactants_eV": {"covered": {"rev-vdW-DF2": 0.6, "r²SCAN+rVV10": 0.69, "optB88-vdW": 0.66, "RPBE": 0.63, "range": "0.09 eV, 14% of their mean size (0.09 eV without RPBE)"}, "clean": {"rev-vdW-DF2": 0.69, "r²SCAN+rVV10": 0.75, "optB88-vdW": 0.71, "RPBE": 0.64}}, "top_above_the_free_molecule_eV": {"covered": {"rev-vdW-DF2": -1.81, "r²SCAN+rVV10": -2.01, "optB88-vdW": -1.84, "RPBE": -0.02, "range": "1.99 eV, 140% of their mean size (0.20 eV without RPBE)", "signs": "too near zero to tell"}, "clean": {"rev-vdW-DF2": -1.88, "r²SCAN+rVV10": -2.01, "optB88-vdW": -1.98, "RPBE": -0.11}}, "rise_of_the_top_from_the_clean_face_eV": {"rev-vdW-DF2": 0.07, "r²SCAN+rVV10": 0.0, "optB88-vdW": 0.14, "RPBE": 0.09, "range": "0.14 eV, of values near zero (0.14 eV without RPBE)", "signs": "too near zero to tell"}, "rates": {"about": "By transition-state theory, at kT/h over the highest in free energy of the top and the two sides, with no tunnelling, diffusion or count of equivalent paths. Where two fragments meet, a constant is per site, and is to be multiplied by both coverages. The adsorbate's atoms vibrate harmonically on a rigid slab, with imaginary modes and those under 50 cm⁻¹ raised to that, which understates the entropy of what is loosely bound. They leave out the layer's own vibrations and the entropy of its arrangements. The products apart have no energy here, so no rise to them is counted.", "°C": [200, 300, 400], "forward": {"rev-vdW-DF2_zero_point_change_to_the_top_eV": -0.02, "rev-vdW-DF2_prefactor_over_the_top_at_300_°C_per_s": "1.0e+12", "log10_rate_constant_per_s": {"rev-vdW-DF2": [5.8, 6.9, 7.7], "r²SCAN+rVV10": [4.9, 6.1, 7.0], "optB88-vdW": [5.1, 6.4, 7.2], "RPBE": [5.5, 6.6, 7.5], "range": [0.9, 0.8, 0.7], "range_without_RPBE": [0.9, 0.8, 0.7]}}, "from_the_gas": {"about": "Of an ideal gas that is trapped at every collision, and then either leaves or takes this step, on 15 sites a nm².", "collisions_per_site_and_s_at_10_Pa": [6400.0, 5800.0, 5400.0], "log10_chance_per_collision": {"rev-vdW-DF2": [0.0, 0.0, 0.0], "r²SCAN+rVV10": [0.0, 0.0, 0.0], "optB88-vdW": [0.0, 0.0, 0.0], "RPBE": [-7.7, -7.6, -7.5], "range": [7.7, 7.6, 7.5], "range_without_RPBE": [0.0, 0.0, 0.0]}}}, "in_rev-vdW-DF2": {"apart": {"Al(N(CH3)2)3*": "Al to 2 Al; N to 1 Al (×2)"}, "along_the_path": {"before": {"eV_against_the_top_on_the_structures_mesh": -0.17, "parting_Al1–N6_Å": 2.07, "bonded": "Al to 5 Al; N to 1 Al (×3)"}, "top": {"eV_against_the_top_on_the_structures_mesh": 0.0, "parting_Al1–N6_Å": 2.77, "bonded": "Al to 5 Al; N to 1 Al (×3)"}, "after": {"eV_against_the_top_on_the_structures_mesh": -0.25, "parting_Al1–N6_Å": 4.1, "bonded": "Al to 4 Al; N to 1 Al (×3)"}}, "at_the_top": {"bonds_to_the_slab_Å": {"Al1–Al(l)": [2.67, 2.71, 2.81, 2.83, 2.84], "N6–Al(l)": [1.94], "N15–Al(l)": [2.03], "N24–Al(l)": [2.06]}, "own_bonds_Å": {"C2–N6": 1.47, "N6–C7": 1.46, "Al1–N15": 2.02, "C11–N15": 1.48, "N15–C16": 1.48, "Al1–N24": 2.03, "C20–N24": 1.48, "N24–C25": 1.48}, "bader_charge_e": -1.3, "bader_charges_e": {"Al1": 1.33, "C2": 0.31, "N6": -1.36, "C7": 0.31, "C11": 0.29, "N15": -1.49, "C16": 0.3, "C20": 0.29, "N24": -1.5, "C25": 0.28}, "work_function_eV": {"the_layer_alone": 4.48, "with_it": 3.53}, "wavenumbers_cm-1": "47i 75 80 102 107 124 148 156 164 176 189 202 211 235 242 244 255 261 281 285 300 318 328 345 382 386 426 480 489 495 871 879 897 1006 1015 1022 1066 1071 1077 1086 1092 1094 1111 1129 1136 1187 1192 1200 1373 1376 1382 1393 1399 1407 1409 1412 1418 1424 1428 1434 1438 1440 1445 1451 1453 1458 2812 2859 2886 2888 2896 2897 2901 2905 2938 2947 2949 2951 2954 2973 2984 3009 3023 3070", "structure_Å": "Al1 0.00 0.00 3.43; C2 -1.03 -3.50 4.65; H3 -0.90 -3.25 5.72; H4 -2.07 -3.31 4.37; H5 -0.86 -4.59 4.54; N6 -0.08 -2.74 3.82; C7 1.25 -3.22 4.17; H8 2.04 -2.68 3.64; H9 1.43 -3.12 5.26; H10 1.38 -4.30 3.92; C11 2.30 0.03 5.32; H12 1.79 -0.44 6.18; H13 3.16 0.59 5.70; H14 2.67 -0.77 4.66; N15 1.37 0.92 4.59; C16 0.96 2.02 5.49; H17 0.39 1.63 6.35; H18 0.36 2.75 4.95; H19 1.85 2.54 5.89; C20 -2.60 -0.53 4.85; H21 -2.57 -1.53 4.40; H22 -2.14 -0.57 5.86; H23 -3.66 -0.25 4.96; N24 -1.90 0.44 3.99; C25 -2.19 1.79 4.54; H26 -3.27 1.99 4.48; H27 -1.67 2.57 3.95; H28 -1.87 1.86 5.59; Al(l) -0.51 -2.35 1.97; Al(l) 2.07 -1.00 1.75; Al(l) -0.26 2.21 1.67; Al(l) 2.09 1.62 2.82; Al(l) -2.24 0.19 1.98"}}, "run_times": ["a search for a fragment's layers with the learned potential PET-MAD (146 atoms): 3,855 s on 16 vCPUs (AMD EPYC).", "anneals by molecular dynamics, and relaxations with a learned potential, and not DFT (132 atoms): 59 s on one shared H100.", "relaxations with a learned potential, and not DFT (132 atoms): 1 s on one shared H100.", "rev-vdW-DF2 relaxation of a slab in our DFT code, 5 runs (132 atoms): 71 to 130 s each on 16 vCPUs (AMD EPYC).", "rev-vdW-DF2 single point on a slab in our DFT code, with a search for lower electronic states, 4 runs (132 to 160 atoms): 49 to 2,006 s each on 16 vCPUs (AMD EPYC, Intel Xeon).", "a search for a fragment's poses with the learned potential PET-MAD (160 atoms): 3,896 s on 16 vCPUs (Intel Xeon).", "a search for a step's saddles with the learned potential PET-MAD (160 atoms): 1,589 s on 16 vCPUs (AMD EPYC).", "rev-vdW-DF2 search for a saddle and its ends in our DFT code, with the learned potential PET-MAD choosing the steps (160 atoms): 1,213 s on 16 vCPUs (AMD EPYC).", "r²SCAN+rVV10 single point on a slab in our DFT code, with a search for lower electronic states, 2 runs (132 to 160 atoms): 869 to 943 s each on 16 vCPUs (Intel Xeon).", "optB88-vdW single point on a slab in our DFT code, with a search for lower electronic states, 2 runs (132 to 160 atoms): 141 to 232 s each on 16 vCPUs (Intel Xeon).", "RPBE single point on a slab in our DFT code, with a search for lower electronic states, 2 runs (132 to 160 atoms): 125 to 172 s each on 16 vCPUs (Intel Xeon).", "rev-vdW-DF2 force constants of an adsorbate by finite differences in our DFT code, 5 runs (160 atoms): 1,125 to 4,168 s each on 16 vCPUs (AMD EPYC, Intel Xeon)."]}